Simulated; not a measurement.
{"formula": "PrMoO4Br", "space_group": "P-1", "property": "band gap", "method": {"name": "HSE06, without phonons or spin–orbit coupling", "program": "our DFT code", "known_error": "In our tests on 25 oxides of early transition metals to which it gave 2 to 4 eV, HSE06 missed the measured gap, mostly an edge of absorption, by 0.4 eV on average, and was usually too wide."}, "notes": ["HSE06's band edges were sought on its k-mesh, at points where the ground state's bands lie at or near their edges, and where its own levels pointed to a narrower gap. So a place that symmetry doesn't fix is usually taken from those bands, and is only rough.", "Real 4f levels can lie within the gap, and absorb light below it.", "Coordinates of k are in the reciprocal axes of the conventional cell.", "The remaining notes are on the crystal's structure and ground state.", "The crystal lies 9 meV per atom above another structure of this formula, one built by analogy with a form of LaMoO₄Br, in space group Pc.", "A real form can lie above another if it is made at high pressure or temperature. DFT can also misrank two forms, as r²SCAN puts rutile above anatase, and hcp Co above bcc.", "Pr is calculated as trivalent, with its 4f electrons held in the core, so their moment and levels are left out. Its PAW file is pslibrary's, regenerated with an added f projector that was set by agreement with VASP.", "Pr's filled 4f level can really lie above the anions' bands, and narrow the gap greatly. Pr₂O₃'s measured optical gap is 3.9 eV (quoted by Boust et al., arXiv:2110.00400), while in our test HSE06 gave 5.3 with Pr's 4f shell frozen."], "values": {"band_gap_eV": 3.15, "gap_type": "indirect", "valence_top_at": "zone-boundary point k = (0, 0.5, −0.5)", "conduction_bottom_at": "zone-boundary point k = (0.5, 0, −0.5)", "least_direct_gap_eV": 3.49, "least_direct_gap_at": "near k = (0.12, 0.03, −0.3)"}, "structure": {"cell": {"a": 7.013, "b": 7.493, "c": 11.352, "alpha": 106.46, "beta": 106.72, "gamma": 92.34}, "sites": [["Pr", "2i", 0.1039, 0.3581, 0.2318], ["Pr", "2i", 0.1443, 0.1261, 0.7309], ["Mo", "2i", 0.2334, 0.82, 0.1341], ["Mo", "2i", 0.2742, 0.59, 0.6313], ["O", "2i", 0.1079, 0.0199, 0.1784], ["O", "2i", 0.1246, 0.6645, 0.1991], ["O", "2i", 0.1641, 0.7924, 0.6962], ["O", "2i", 0.1764, 0.7336, 0.9663], ["O", "2i", 0.1825, 0.5104, 0.4622], ["O", "2i", 0.1888, 0.4313, 0.7019], ["O", "2i", 0.4647, 0.3684, 0.3218], ["O", "2i", 0.4932, 0.8699, 0.2065], ["Br", "2i", 0.2451, 0.0373, 0.4818], ["Br", "2i", 0.3068, 0.2899, 0.0197]], "relaxed_in": "r²SCAN", "starting_structure": "a calculated one from the Materials Project"}, "ground_state": {"method": "r²SCAN", "program": "our DFT code", "energy_above_hull_meV_per_atom": 9, "band_gap_eV": 2.42, "magnetic_order_without_4f_moments": "none"}, "run_times": {"this_property": ["Our DFT code, HSE06 single point with band energies (28 atoms, 24 k-points, bands at 6 k-points): 8.3 min on 32 vCPUs (AMD EPYC)."]}}